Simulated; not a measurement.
{"formula": "Ca2SiO4", "space_group": "P2_1/c", "property": "Seebeck coefficient against doping and temperature", "of": {"carriers": "electrons"}, "method": {"name": "Boltzmann equation at a constant relaxation time, on r²SCAN's bands with spin–orbit coupling", "program": "The DFT code and BoltzTraP2 26.3.1", "known_error": "In our only tests with gaps over 1 eV in r²SCAN, on three oxides and TiCoSb, whose gaps reach 2.2 eV, it fell short of all 14 measured coefficients, typically by a third. Our checks add no k-points between the lines that a note describes, so a value can occasionally be off by several times what they show, above all where many bands cross near an edge, as in a supercell."}, "notes": ["Each mass is that of one parabolic band with as many electrons and the same conductivity or Seebeck coefficient.", "The values without an axis are for grains of all orientations side by side. In so low a symmetry the axes are the conductivity's principal ones, which are found anew at each doping and temperature.", "While one sign of carrier conducts, the coefficient depends on how the relaxation time changes with energy, and not on its length. The second set of values has scattering in proportion to the density of states, which in doped crystals missed measurements by more, nearly always falling short, and sometimes had the wrong sign.", "The highest power factor is sought among the dopings of 10¹⁷ to 10²¹ per cm³ that give the coefficient the carriers' own sign, and leave the Fermi level within 0.5 eV of the gap.", "Doping only moves the Fermi level in the static crystal's bands, which is crude at 10²¹ per cm³. Phonon drag and polarons are left out, and whether the crystal can be so doped or so heated isn't calculated.", "The remaining notes are on the crystal's structure and ground state.", "A real form can lie above another if it is made at high pressure or temperature. DFT can also misrank two forms, as r²SCAN puts rutile above anatase, and hcp Co above bcc.", "The gap in r²SCAN is typically 20 to 30% too narrow, by our tests."], "caution": "Some of these results are doubtful; see the notes after them.", "values": {"net_doping_per_cm3": [1e+18, 1e+19, 1e+20, 1e+21], "seebeck_coefficient_microvolt_per_K": {"300 K": [-409, -218, -71, null], "600 K": [-499, -303, -128, -23], "900 K": [-552, -355, -170, -43]}, "seebeck_coefficient_with_scattering_by_density_of_states_microvolt_per_K": {"300 K": [-362, -174, -41, null], "600 K": [-447, -252, -81, 40], "900 K": [-496, -299, -115, 33]}, "seebeck_coefficient_by_axis_microvolt_per_K": {"best conducting": {"300 K": [-409, -218, -72, null], "600 K": [-501, -305, -130, -23], "900 K": [-554, -358, -172, -44]}, "second": {"300 K": [-408, -217, -71, null], "600 K": [-498, -302, -126, -26], "900 K": [-551, -354, -169, -46]}, "third": {"300 K": [-408, -217, -71, null], "600 K": [-498, -302, -127, -21], "900 K": [-551, -354, -168, -38]}}, "conductivity_over_relaxation_time_1e18_per_ohm_m_s": {"300 K": [0.052, 0.52, 4.8, null], "600 K": [0.049, 0.49, 4.5, 22], "900 K": [0.044, 0.44, 4.0, 20]}, "conductivity_over_relaxation_time_by_axis_1e18_per_ohm_m_s": {"best conducting": {"300 K": [0.056, 0.56, 5.2, null], "600 K": [0.053, 0.52, 4.9, 25], "900 K": [0.048, 0.48, 4.4, 22]}, "second": {"300 K": [0.051, 0.51, 4.6, null], "600 K": [0.048, 0.47, 4.4, 21], "900 K": [0.043, 0.42, 3.9, 19]}, "third": {"300 K": [0.05, 0.5, 4.5, null], "600 K": [0.046, 0.46, 4.3, 20], "900 K": [0.042, 0.41, 3.8, 18]}}, "fermi_level_above_the_conduction_band_bottom_eV": {"300 K": [-0.06, 0.01, 0.14, null], "600 K": [-0.17, -0.05, 0.12, 0.48], "900 K": [-0.31, -0.13, 0.09, 0.44]}, "conductivity_mass_in_electron_masses": {"300 K": [0.54, 0.54, 0.59, null], "600 K": [0.58, 0.58, 0.63, 1.3], "900 K": [0.64, 0.65, 0.7, 1.4]}, "seebeck_mass_in_electron_masses": {"300 K": [0.52, 0.52, 0.53, null], "600 K": [0.52, 0.52, 0.53, 0.38], "900 K": [0.53, 0.53, 0.53, 0.48]}, "highest_power_factor_over_relaxation_time_1e10_W_per_m_K2_s": {"300 K": 2.9, "600 K": 7.4, "900 K": 12}, "doping_at_that_power_factor_per_cm3": {"300 K": 3e+19, "600 K": 8e+19, "900 K": 1e+20}, "seebeck_coefficient_at_that_power_factor_microvolt_per_K": {"300 K": -132, "600 K": -146, "900 K": -159}, "gap_of_these_bands_eV": 5.64}, "structure": {"cell": {"a": 5.505, "b": 6.738, "c": 10.387, "beta": 117.03}, "sites": [["Ca", "4e", 0.017, 0.0023, 0.2985], ["Ca", "4e", 0.2952, 0.6562, 0.5688], ["Si", "4e", 0.3494, 0.2184, 0.5817], ["O", "4e", 0.1499, 0.1679, 0.1375], ["O", "4e", 0.2752, 0.1704, 0.9271], ["O", "4e", 0.2755, 0.5138, 0.0583], ["O", "4e", 0.3287, 0.7501, 0.3066]], "relaxed_in": "r²SCAN", "starting_structure": "a measured one from the Crystallography Open Database"}, "ground_state": {"method": "r²SCAN", "program": "dft", "energy_above_hull_meV_per_atom": 14, "magnetic_order": "none"}, "notes_on_the_results": {"notes": ["The bands have a gap of 5.64 eV, against a gap of 5.64 eV without spin–orbit coupling.", "Within 0.3 eV of their bottom, the conduction bands have minima at Γ (one valley).", "The sums count the calculated bands' states within 1.2 eV of the band edges, with BoltzTraP2's limit on the Fermi function's argument (fd._FD_XMAX) set to 60. For the second set, our script finds the mean squared velocity at each energy in bins of 0.005 meV, on up to eight randomly shifted k-meshes.", "BoltzTraP2 interpolated the bands from 337 k-points that symmetry leaves distinct, and misses further points near the edges by about 1 meV. The crystal's lattice planes lie up to 9.3 Å apart, so each k-point near a band edge was put on a line of 12 across the zone, at right angles to those planes. As a check, the sums were repeated with lines of half as many, and with a Fourier series that is smoother from one line to the next, each time with other random shifts. That changes the given tables of Seebeck coefficients and conductivities by 2% or less, with a coefficient's size taken as at least 86 μV/K and at most 500.", "A null Seebeck coefficient at one doping is where the Fermi level would lie over 0.5 eV beyond the gap, which wasn't calculated.", "The remaining notes are on the crystal's structure and ground state.", "The crystal lies 14 meV per atom above another structure of this formula, a measured one (COD 9014595) in space group Pnma."]}, "run_times": {"this_property": ["r²SCAN+SOC single point with band energies, 5 runs (28 atoms, 30 k-points): from 37 s (bands at 29 k-points) to 2.5 min (bands at 123 k-points) on 16 vCPUs, summing to 6.8 min.", "BoltzTraP2, band interpolation and Boltzmann transport, 3 runs (28 atoms, 23 bands): from 17 s to 18 s (both of those: 337 irreducible k-points) on 4 vCPUs (AMD EPYC), summing to 52 s.", "BoltzTraP2, band interpolation and search for valleys (28 atoms, 23 bands, 98 irreducible k-points): 3 s on 4 vCPUs (Intel Xeon).", "Together these used 1.9 vCPU-hours."]}}